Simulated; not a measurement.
{"formula": "NbW2Ir3", "space_group": "P4/mmm", "property": "plasma frequency and Fermi velocity", "method": {"name": "r²SCAN", "program": "The DFT code and BoltzTraP2 26.3.1", "known_error": "In our tests on 28 metals, its plasma frequencies missed the measured ones by 13% in the median and were mostly too high, most of all in the magnets Fe and FeSn, at 1.7 and 2.6 times the measured."}, "notes": ["BoltzTraP2 interpolated the bands from 546 irreducible k-points. The sums over the Fermi surface are at 300 K, without spin–orbit coupling. The plasma frequency is Drude's, unscreened. All electrons are taken to have one mean free path λ, which isn't calculated. Correlations that make electrons heavier are left out."], "values": {"plasma_frequency_eV": 7.13, "rms_fermi_velocity_1e5_m_per_s": 7.52, "resistivity_times_mean_free_path_1e-16_ohm_m2": 7.57, "lowest_plasma_frequency_eV": 5.53, "highest_plasma_frequency_eV": 7.8, "resistivity_times_mean_free_path_along_best_axis_1e-16_ohm_m2": 6.18, "resistivity_times_mean_free_path_along_worst_axis_1e-16_ohm_m2": 13.7}, "structure": {"cell": {"a": 2.789, "c": 11.722}, "sites": [["Nb", "1a", 0, 0, 0], ["W", "2g", 0, 0, 0.3339], ["Ir", "1d", 0.5, 0.5, 0.5], ["Ir", "2h", 0.5, 0.5, 0.1744]], "relaxed_in": "r²SCAN", "starting_structure": "a calculated one from the Alexandria database"}, "ground_state": {"method": "r²SCAN", "program": "dft", "energy_above_hull_meV_per_atom": 62, "magnetic_order": "none"}, "notes_on_the_results": {"notes": ["The plasma frequency is 7.80 eV in the ab plane and 5.53 along c, with a root mean square of 7.13. On their own k-mesh, these sums have 0.52 states per eV and atom at the Fermi level.", "The resistivity times λ is 6.18 × 10⁻¹⁶ Ω m² in the ab plane and 13.7 along c, with a harmonic mean of 7.57."]}, "run_times": {"this_property": ["r²SCAN single point with band energies, 4 runs (6 atoms, 484 k-points): from 13 s (bands at 98 k-points) to 28 s (bands at 320 k-points) on 4 vCPUs (AMD EPYC), summing to 88 s.", "r²SCAN single point with band energies (6 atoms, 484 k-points, bands at 546 k-points): 9 s on 16 vCPUs (AMD EPYC).", "BoltzTraP2, band interpolation and Boltzmann transport, 3 runs (6 atoms, 9 bands): from 16 s (546 irreducible k-points) to 19 s (98 irreducible k-points) on 4 vCPUs (AMD EPYC), summing to 53 s.", "Together these used 12 vCPU-minutes."]}}